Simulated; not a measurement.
{"material": "amorphous Ta₀.₇Ca₀.₃O₂.₀₅ on 4H-SiC", "family": "amorphous insulators on GaN and silicon carbide", "design": {"channel": "4H-SiC", "host": "Ta", "guest": "Ca", "share": 0.3, "nitrogen": 0}, "what": "one cell of amorphous Ta₀.₇Ca₀.₃O₂.₀₅", "formula": "Ca10Ta24O70", "method": "Quenched from the melt with the learned potential PET-MAD, which also gave the vibrations, and relaxed with its cell in r²SCAN (our DFT code). The gap with vibrations is from one snapshot, so its difference from the gap at rest is noisy. A gap is at Γ. It passes over one filled level for every 20 anions, and up to as many empty ones that are spread over fewer than ten atoms. The optical permittivity is from r²SCAN in VASP.", "check_against_measurements": {"summary": "Barriers for holes were compared with 18 photoemission values from three groups, mostly of simple oxides on GaN. A change of insulator within one group's values was 0.63 eV off, against 1.03 eV for predicting no change, but among the metal oxides alone it was hardly better than predicting no change. Barriers for electrons failed the same check (1.6 eV off, no better than no change), and oxynitrides, the interface's own dipole and the other properties are unchecked.", "properties": {"barrier for holes": {"bar": "missed, with an error in a change of 0.63 eV, where 0.5 was allowed and predicting no change gives 1.03", "least_change_taken_as_resolved": "0.65 eV"}}, "failed": {"barrier for electrons": "an error in a change of 1.63 eV, against a bar of 0.50 and 1.60 for predicting no change"}}, "known_limit": "Against 12 measured cases on GaN and SiC, ten of this method's conduction edges were within about 0.8 eV, as often high as low. MgO's was about 3 eV too low, and that of an oxide of Al and Ti 1.5 eV too high. So a change in the barrier for electrons between insulators was no better than predicting none.", "caveats": ["By our own rule, a cell is partly crystallised if its cations' strongest Bragg peak is over half a perfect crystal's. Glassy ones have 0.15 to 0.4 of it, and some lie between.", "The hybrid's gaps of these glasses can miss those of real films by about 2 eV either way. Silica's is 9.9 eV against a measured 8.9 (Afanas'ev and Stesmans, 2000), and MgO's barriers on GaN are 2.3 eV for holes and 0.1 for electrons, against a measured 1.2 and 2.8 (Supardan and colleagues, 2019)."], "quench_ps": 14.4, "partly_crystallised": false, "density_g_cm3": 6.384, "optical_permittivity_zz": 3.673, "gap_ev": {"r2scan": 4.013, "hse06": 5.062, "dielectric_dependent_pbe0": 6.032, "dielectric_dependent_pbe0_with_vibrations": 5.951}, "cations": {"Ca": {"anions_around": 6.0, "median_bond_angstrom": 2.354}, "Ta": {"anions_around": 5.708, "median_bond_angstrom": 1.971}}, "largest_force_left_ev_angstrom": 0.037, "structure_from_learned_potential": {"lattice_angstrom": [[11.487, 0.0, 0.0], [0.0, 11.487, 0.0], [0.0, 0.0, 11.487]], "sites_fractional": [["O", 0.4834, 0.8934, 0.1218], ["Ca", 0.3517, 0.5308, 0.1872], ["Ta", 0.0873, 0.0871, 0.7186], ["O", 0.6733, 0.7956, 0.2516], ["Ca", 0.0701, 0.3464, 0.4865], ["O", 0.4887, 0.306, 0.6733], ["O", 0.3025, 0.0188, 0.9761], ["Ca", 0.745, 0.144, 0.0564], ["O", 0.0328, 0.1769, 0.5901], ["O", 0.6726, 0.2674, 0.3797], ["Ta", 0.0032, 0.1921, 0.1931], ["O", 0.2635, 0.3675, 0.5457], ["O", 0.8912, 0.1816, 0.3182], ["O", 0.4277, 0.6609, 0.0576], ["O", 0.5344, 0.4487, 0.3949], ["Ta", 0.6092, 0.5703, 0.5], ["O", 0.536, 0.0673, 0.7538], ["O", 0.2943, 0.7872, 0.9129], ["Ta", 0.2232, 0.9771, 0.386], ["O", 0.9783, 0.7475, 0.2485], ["O", 0.6684, 0.0863, 0.2259], ["Ta", 0.9717, 0.9, 0.193], ["O", 0.7368, 0.5047, 0.4081], ["O", 0.1029, 0.0647, 0.9061], ["O", 0.7253, 0.2331, 0.7407], ["O", 0.3806, 0.2404, 0.88], ["O", 0.1122, 0.2379, 0.317], ["O", 0.0269, 0.9324, 0.6348], ["O", 0.2002, 0.9482, 0.7629], ["O", 0.7543, 0.5405, 0.2018], ["Ta", 0.7328, 0.8391, 0.3947], ["Ta", 0.7307, 0.8296, 0.9287], ["Ta", 0.5421, 0.7474, 0.1481], ["O", 0.9281, 0.0584, 0.123], ["O", 0.8852, 0.8154, 0.0547], ["O", 0.5695, 0.1833, 0.9701], ["O", 0.5331, 0.4039, 0.1551], ["Ta", 0.9546, 0.6799, 0.9791], ["O", 0.7921, 0.1064, 0.5336], ["Ta", 0.0908, 0.5968, 0.7491], ["O", 0.018, 0.5334, 0.8958], ["O", 0.188, 0.8253, 0.4611], ["O", 0.8218, 0.6625, 0.8935], ["O", 0.3599, 0.3434, 0.3178], ["O", 0.2355, 0.5423, 0.8059], ["Ta", 0.2322, 0.1799, 0.9455], ["Ca", 0.8762, 0.539, 0.5548], ["O", 0.3563, 0.8994, 0.3414], ["O", 0.881, 0.347, 0.5768], ["Ta", 0.7434, 0.1243, 0.3635], ["Ca", 0.6427, 0.5674, 0.8338], ["O", 0.31, 0.1106, 0.3142], ["Ta", 0.3682, 0.448, 0.454], ["Ta", 0.8863, 0.6025, 0.2826], ["O", 0.2841, 0.5582, 0.3782], ["Ta", 0.2313, 0.8619, 0.6194], ["O", 0.9718, 0.5011, 0.3665], ["O", 0.158, 0.3334, 0.9503], ["Ta", 0.6673, 0.4052, 0.2654], ["Ta", 0.3442, 0.6219, 0.9189], ["O", 0.3564, 0.2319, 0.0929], ["O", 0.1986, 0.198, 0.7684], ["O", 0.9428, 0.6833, 0.6803], ["O", 0.0633, 0.7609, 0.8835], ["Ta", 0.5654, 0.2249, 0.7841], ["Ca", 0.3811, 0.728, 0.4306], ["O", 0.6224, 0.824, 0.8113], ["O", 0.1988, 0.5807, 0.0391], ["Ca", 0.4977, 0.9891, 0.9366], ["O", 0.9768, 0.3252, 0.11], ["O", 0.2211, 0.027, 0.545], ["Ta", 0.2617, 0.2477, 0.2324], ["Ca", 0.4908, 0.019, 0.2697], ["O", 0.6887, 0.5537, 0.6378], ["Ca", 0.5771, 0.9106, 0.6362], ["Ta", 0.9008, 0.8399, 0.6754], ["Ta", 0.8585, 0.2044, 0.6414], ["O", 0.8506, 0.9352, 0.3189], ["O", 0.6889, 0.9669, 0.9942], ["O", 0.106, 0.8846, 0.0802], ["O", 0.087, 0.9799, 0.2896], ["Ta", 0.0976, 0.4534, 0.0503], ["O", 0.3793, 0.4554, 0.9796], ["O", 0.0627, 0.4878, 0.6402], ["Ta", 0.483, 0.3324, 0.0099], ["O", 0.4611, 0.6187, 0.8169], ["O", 0.1914, 0.4013, 0.175], ["O", 0.5827, 0.3835, 0.8874], ["O", 0.8384, 0.7036, 0.4112], ["Ca", 0.3102, 0.3657, 0.7373], ["O", 0.6499, 0.7143, 0.023], ["O", 0.6374, 0.9785, 0.4238], ["O", 0.1534, 0.1632, 0.111], ["O", 0.9364, 0.1245, 0.7736], ["O", 0.6044, 0.7342, 0.4739], ["O", 0.1769, 0.7174, 0.6709], ["O", 0.971, 0.5715, 0.1122], ["Ta", 0.1826, 0.9059, 0.9378], ["O", 0.7426, 0.3097, 0.1674], ["O", 0.3878, 0.8419, 0.6062], ["O", 0.4795, 0.6643, 0.2736], ["O", 0.4465, 0.563, 0.5537], ["O", 0.776, 0.8595, 0.5756], ["O", 0.8539, 0.8895, 0.8186]]}, "structure_after_r2scan": {"lattice_angstrom": [[11.703, -0.079, 0.071], [-0.079, 11.346, 0.027], [0.071, 0.027, 11.486]], "sites_fractional": [["O", 0.4814, 0.9023, 0.1215], ["Ca", 0.3403, 0.5387, 0.1834], ["Ta", 0.0784, 0.0902, 0.7306], ["O", 0.6568, 0.8066, 0.2557], ["Ca", 0.0693, 0.3455, 0.4873], ["O", 0.4914, 0.3043, 0.6656], ["O", 0.3002, 0.021, 0.9698], ["Ca", 0.7467, 0.1465, 0.0594], ["O", 0.032, 0.1828, 0.6026], ["O", 0.6659, 0.2593, 0.3858], ["Ta", 0.0038, 0.1906, 0.1954], ["O", 0.2627, 0.3572, 0.5401], ["O", 0.8931, 0.1803, 0.3228], ["O", 0.4211, 0.6728, 0.0518], ["O", 0.5289, 0.4437, 0.3931], ["Ta", 0.6047, 0.5576, 0.5104], ["O", 0.5394, 0.0686, 0.7591], ["O", 0.2895, 0.7871, 0.9041], ["Ta", 0.2302, 0.9702, 0.3781], ["O", 0.9921, 0.7436, 0.2503], ["O", 0.68, 0.079, 0.2312], ["Ta", 0.976, 0.8978, 0.1944], ["O", 0.7267, 0.4875, 0.4239], ["O", 0.0999, 0.0648, 0.9108], ["O", 0.7228, 0.2386, 0.7435], ["O", 0.3841, 0.2428, 0.8751], ["O", 0.1143, 0.2354, 0.317], ["O", 0.0234, 0.9427, 0.6369], ["O", 0.1956, 0.9538, 0.7596], ["O", 0.7572, 0.5405, 0.2153], ["Ta", 0.7313, 0.8319, 0.3938], ["Ta", 0.7315, 0.8305, 0.9303], ["Ta", 0.5342, 0.7526, 0.1462], ["O", 0.9302, 0.0567, 0.1255], ["O", 0.8857, 0.8132, 0.0591], ["O", 0.5691, 0.1884, 0.977], ["O", 0.5395, 0.4027, 0.153], ["Ta", 0.954, 0.6812, 0.9744], ["O", 0.7992, 0.1055, 0.5409], ["Ta", 0.0937, 0.5987, 0.7432], ["O", 0.0181, 0.5371, 0.8909], ["O", 0.1949, 0.822, 0.4614], ["O", 0.8205, 0.6636, 0.8956], ["O", 0.3567, 0.3475, 0.3055], ["O", 0.2346, 0.5422, 0.8008], ["Ta", 0.2346, 0.1816, 0.9431], ["Ca", 0.8717, 0.5404, 0.5537], ["O", 0.3644, 0.895, 0.3403], ["O", 0.8824, 0.3494, 0.5805], ["Ta", 0.7464, 0.1225, 0.3705], ["Ca", 0.6383, 0.5779, 0.8359], ["O", 0.3141, 0.1071, 0.3022], ["Ta", 0.3643, 0.4429, 0.4482], ["Ta", 0.8984, 0.599, 0.2753], ["O", 0.2822, 0.5583, 0.3807], ["Ta", 0.2383, 0.8703, 0.6175], ["O", 0.9704, 0.4959, 0.3672], ["O", 0.1594, 0.3359, 0.9474], ["Ta", 0.6655, 0.4037, 0.2728], ["Ta", 0.3421, 0.6222, 0.9137], ["O", 0.3495, 0.2374, 0.0843], ["O", 0.2005, 0.1967, 0.771], ["O", 0.9461, 0.6848, 0.6787], ["O", 0.0594, 0.7689, 0.8791], ["Ta", 0.5634, 0.2311, 0.7826], ["Ca", 0.3857, 0.7243, 0.4356], ["O", 0.6304, 0.8137, 0.8107], ["O", 0.1964, 0.5836, 0.0341], ["Ca", 0.4958, 0.998, 0.9433], ["O", 0.9766, 0.3229, 0.1091], ["O", 0.2328, 0.0286, 0.5315], ["Ta", 0.2582, 0.2451, 0.2285], ["Ca", 0.5016, 0.0173, 0.2773], ["O", 0.6859, 0.5513, 0.6463], ["Ca", 0.5817, 0.9111, 0.6407], ["Ta", 0.9018, 0.8416, 0.6738], ["Ta", 0.8576, 0.2076, 0.6496], ["O", 0.8539, 0.9223, 0.3178], ["O", 0.6886, 0.9706, 0.9899], ["O", 0.1073, 0.8808, 0.0783], ["O", 0.0909, 0.9775, 0.2872], ["Ta", 0.0979, 0.4527, 0.0467], ["O", 0.3804, 0.4608, 0.982], ["O", 0.0657, 0.492, 0.6326], ["Ta", 0.4826, 0.3355, 0.0114], ["O", 0.4579, 0.6197, 0.8115], ["O", 0.1864, 0.4028, 0.1721], ["O", 0.576, 0.3882, 0.8826], ["O", 0.8327, 0.6943, 0.3984], ["Ca", 0.3139, 0.3651, 0.7294], ["O", 0.6483, 0.7163, 0.0285], ["O", 0.6449, 0.9766, 0.4337], ["O", 0.1523, 0.1645, 0.1092], ["O", 0.9308, 0.1321, 0.7863], ["O", 0.6064, 0.7217, 0.4747], ["O", 0.1777, 0.7246, 0.6699], ["O", 0.9703, 0.5701, 0.1077], ["Ta", 0.1801, 0.9049, 0.9344], ["O", 0.7431, 0.3082, 0.1776], ["O", 0.3915, 0.847, 0.609], ["O", 0.4718, 0.6648, 0.2691], ["O", 0.4411, 0.5515, 0.5566], ["O", 0.7802, 0.8501, 0.5732], ["O", 0.8528, 0.8893, 0.8176]]}, "run_times": ["r²SCAN and HSE06 on the channel's crystal in our DFT code (8 atoms): 8 s on 16 vCPUs (Intel Xeon).", "melt, quench and vibrations of the glass with PET-MAD, 6 runs (104 atoms): 1,608 to 1,800 s each on 4 vCPUs (AMD EPYC).", "r²SCAN relaxation of the glass in our DFT code, 6 runs (104 atoms): 127 to 1,175 s each on 16 vCPUs (AMD EPYC, Intel Xeon).", "levels of the glass in our DFT code, once with HSE06 and twice with dielectric-dependent PBE0, 6 runs (104 atoms): 307 to 960 s each on 16 vCPUs (AMD EPYC, Intel Xeon).", "melt and quench of the insulator on the channel with PET-MAD, 10 runs (275 atoms): 1,009 to 2,356 s each on 16 vCPUs (AMD EPYC).", "r²SCAN relaxation of the stack in our DFT code, 10 runs (371 atoms): 223 to 1,055 s each on 16 vCPUs (AMD EPYC, Intel Xeon)."]}